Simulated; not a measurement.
{"formula": "PmOCl", "space_group": "P4/nmm", "property": "electric field gradients and quadrupole couplings", "method": {"name": "r²SCAN", "program": "our DFT code", "known_error": "In our tests on 74 crystals, 83 quadrupole couplings of various elements lay typically 10% from the measured ones, and within 25% four times in five, though small ones can be far off."}, "notes": ["The gradients are for atoms at rest. Vzz is the tensor's principal value of largest size. A coupling is the size of eQVzz/h, for the isotope's tabulated quadrupole moment Q (Stone, IAEA, INDC(NDS)-0833, 2021).", "Any hyperfine field from the 4f moments of Pm is left out.", "The remaining notes are on the crystal's structure and ground state.", "Pm is calculated as trivalent, with its 4f electrons held in the core, so their moment and levels are left out. Its PAW file is pslibrary's, regenerated with an added f projector that was set by agreement with VASP.", "The gap in r²SCAN is usually too narrow, but the 4f levels that are left out, above all Pr's and Tb's, can really lie inside a wide gap, and make the real one narrower still."], "caution": "The crystal's structure or ground state is in some doubt; see the notes after the results.", "structure": {"origin_choice": 2, "cell": {"a": 4.016, "c": 6.773}, "sites": [["Pm", "2c", 0.25, 0.25, 0.1729], ["O", "2a", 0.75, 0.25, 0], ["Cl", "2c", 0.25, 0.25, 0.6284]], "relaxed_in": "r²SCAN", "starting_structure": "a calculated one from the Open Quantum Materials Database"}, "values": {"sites": {"Pm": {"Vzz_1e21_V_per_m2": null}, "O": {"Vzz_1e21_V_per_m2": 0.15, "asymmetry": 0.0, "isotope": "17O", "quadrupole_coupling_size_MHz": 0.093, "highest_NQR_line_MHz": 0.028}, "Cl": {"Vzz_1e21_V_per_m2": -0.37, "asymmetry": 0.0, "Vzz_axis": "along c (towards a neighbouring Pm)", "isotope": "35Cl", "quadrupole_coupling_size_MHz": 0.739, "highest_NQR_line_MHz": 0.369}}}, "ground_state": {"method": "r²SCAN", "program": "our DFT code", "energy_above_hull_meV_per_atom": 0, "magnetic_order_without_4f_moments": "none"}, "notes_on_the_results": {"notes": ["In 10²¹ V/m², Vzz comes out as +7.64 (asymmetry 0.00) at Pm. That isn't given as a value, since the 4f electrons are frozen as a round shell, which leaves out their own gradient.", "By Löwdin's projections, Cl's p orbital along the axis of Vzz holds 1.83 electrons, and the two across it 1.84 each on average. These counts move charge from anions to cations, so they compare only between sites with like neighbours, and to about 0.03 electron. In our tests an imbalance of under 0.2 electron followed the gradient poorly.", "The remaining notes are on the crystal's structure and ground state.", "Learned potentials relaxed some other structures of this formula and put them higher, and DFT didn't calculate them, so one may still be lower."]}, "run_times": {"this_property": ["Our DFT code, r²SCAN single point with electric field gradients (6 atoms, 384 k-points): 3 s on 4 vCPUs (Intel Xeon).", "Our DFT code, r²SCAN single point (6 atoms, 384 k-points): 7 s on 4 vCPUs (Intel Xeon).", "Together these used 40 vCPU-seconds."]}}